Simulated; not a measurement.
{"formula": "Zn3N2", "space_group": "Ia-3", "property": "electric field gradients and quadrupole couplings", "method": {"name": "r²SCAN", "program": "our DFT code", "known_error": "In our tests on 74 crystals, 83 quadrupole couplings of various elements lay typically 10% from the measured ones, and within 25% four times in five, though small ones can be far off."}, "notes": ["The gradients are for atoms at rest. Vzz is the tensor's principal value of largest size. A coupling is the size of eQVzz/h, for the isotope's tabulated quadrupole moment Q (Stone, IAEA, INDC(NDS)-0833, 2021). A site's number counts its element's sites in the structure's order."], "caution": "The crystal's structure or ground state is in some doubt; see the notes after the results.", "values": {"sites": {"Zn": {"Vzz_1e21_V_per_m2": 8.05, "asymmetry": 0.8, "isotope": "67Zn", "quadrupole_coupling_size_MHz": 23.8, "highest_NQR_line_MHz": 6.49}, "N1": {"Vzz_1e21_V_per_m2": -1.57, "asymmetry": 0.0, "Vzz_axis": "along ⟨111⟩", "isotope": "14N", "quadrupole_coupling_size_MHz": 0.778, "highest_NQR_line_MHz": 0.583}, "N2": {"Vzz_1e21_V_per_m2": -0.73, "asymmetry": 0.13, "Vzz_axis": "at 68° to its shortest bond (to Zn)", "isotope": "14N", "quadrupole_coupling_size_MHz": 0.359, "highest_NQR_line_MHz": 0.281}}}, "structure": {"cell": {"a": 9.716}, "sites": [["Zn", "48e", 0.0997, 0.1484, 0.6234], ["N", "8a", 0, 0, 0], ["N", "24d", 0.2706, 0, 0.25]], "relaxed_in": "r²SCAN", "starting_structure": "a calculated one from the Materials Project"}, "ground_state": {"method": "r²SCAN", "program": "our DFT code", "energy_above_hull_meV_per_atom": 0, "magnetic_order": "none"}, "notes_on_the_results": {"notes": ["By Löwdin's projections, N1's p orbital along the axis of Vzz holds 1.67 electrons, and the two across it 1.61 each on average; N2's p orbital along the axis of Vzz holds 1.65 electrons, and the two across it 1.61 each on average. These counts move charge from anions to cations, so they compare only between sites with like neighbours, and to about 0.03 electron. In our tests an imbalance of under 0.2 electron followed the gradient poorly.", "The remaining notes are on the crystal's structure and ground state.", "Only estimates put some other structures of this formula higher, so one may still be lower. They rest partly on a stored DFT result in ABINIT's r²SCAN, shifted by a fit to the scale of our DFT code's r²SCAN, and partly on a structure that a learned potential relaxed, and DFT didn't.", "In r²SCAN, a gap as narrow as this crystal's is often half the real one, or less."]}, "run_times": {"this_property": ["Our DFT code, r²SCAN single point with electric field gradients (40 atoms, 5×5×5 k-mesh): 8 s on 16 vCPUs (AMD EPYC).", "Our DFT code, r²SCAN single point (40 atoms, 5×5×5 k-mesh): 14 s on 16 vCPUs (AMD EPYC).", "Together these used 5.9 vCPU-minutes."]}}